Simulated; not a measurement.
{"formula": "CuAl2S4", "space_group": "Fd-3m", "property": "Bader charges", "method": {"name": "r²SCAN, with Bader's analysis of the density", "program": "our DFT code", "known_error": "In our tests on over 100 crystals, our DFT code's and VASP's mean charges of an element differed by 0.01 e in the median, and by about 0.3 e at most, in perchlorates, where our DFT code's match a calculation with all the electrons."}, "notes": ["A Bader charge is not an oxidation state: in a salt it's usually smaller, and in an alloy it also counts how the atoms share the space.", "Our own script averages the atoms' charges, and gives any maximum of the density on a bond between two like atoms of a non-metal or metalloid to those atoms.", "Electrons between the atoms, as in an electride, count as an atom's unless the density has a maximum there."], "caution": "The crystal's structure or ground state is in some doubt; see the notes after the results.", "structure": {"origin_choice": 2, "cell": {"a": 9.901}, "sites": [["Cu", "8a", 0.125, 0.125, 0.125], ["Al", "16d", 0.5, 0.5, 0.5], ["S", "32e", 0.2573, 0.2573, 0.2573]], "relaxed_in": "r²SCAN", "starting_structure": "a calculated one from the Open Quantum Materials Database"}, "values": {"mean_charges_e": {"Cu": 0.68, "Al": 2.37, "S": -1.35}, "mean_basin_volumes_Å3": {"Cu": 13.4, "Al": 4.5, "S": 24.7}}, "ground_state": {"method": "r²SCAN", "program": "our DFT code", "energy_above_hull_meV_per_atom": 47, "magnetic_order": "antiferromagnetic", "kind_of_order_is_decided_in_this_method": false}, "notes_on_the_results": {"notes": ["The remaining notes are on the crystal's structure and ground state.", "The magnetic order is undecided, since the lowest states are too close to rank with confidence. Only some starts reach its moments, and DFT often gives such a metal moments that the real one lacks, so this one's may not be real."]}, "run_times": {"this_property": ["Our DFT code, r²SCAN single point with Bader charges (14 atoms, 7×7×7 k-mesh, spin-polarised): 72 s on 4 vCPUs (AMD EPYC)."]}}